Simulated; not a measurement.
{"formula": "SrMnNpO5", "space_group": "P-1", "property": "magnetic ground state among collinear orders", "method": {"name": "r²SCAN+U (U = 1.7 eV on Mn and 1 eV on Np)", "program": "dft", "known_error": "On oxides and halides with a U in our tests, it told rightly whether a magnet has a net moment or is an antiferromagnet in 158 of 184, missed measured ordered moments by 0.3 μB on average, and gave an order to 10 of 11 that really have none."}, "notes": ["The moments are spins alone, and a site's is that within a sphere whose radius is about 0.4 of its atom's shortest bond.", "A label such as Np1 counts that element's sites, in the structure's order.", "The values with spin–orbit coupling rest on a further run, with no atom moved and the spins started along c. All the others leave it out. A small change in an actinide's spin doesn't show that the coupling matters little.", "The moments on neptunium are the spins alone, without the orbital moment, which opposes the spin and is usually as large or larger. The real moments on neptunium, and their order, may be quite different, or they may vanish.", "In our tests on oxides, the gap in r²SCAN with a U missed measured ones by 0.5 eV on average, and was about as often too wide as too narrow.", "With spin–orbit coupling a gap in r²SCAN+U is usually too narrow, so it needn't be nearer the real one than the gap without."], "caution": "Some of these results are doubtful; see the notes after them.", "structure": {"cell": {"a": 5.71, "b": 6.22, "c": 7.91, "alpha": 106.21, "beta": 98.67, "gamma": 110.33}, "sites": [["Sr", "2i", 0.3497, 0.6785, 0.1918], ["Mn", "2i", 0.3333, 0.6942, 0.7418], ["Np", "1a", 0, 0, 0], ["Np", "1b", 0, 0, 0.5], ["O", "2i", 0.0718, 0.6943, 0.8904], ["O", "2i", 0.1336, 0.9731, 0.2509], ["O", "2i", 0.2716, 0.3459, 0.6185], ["O", "2i", 0.2746, 0.8926, 0.5931], ["O", "2i", 0.3763, 0.2422, 0.0376]], "relaxed_in": "r²SCAN+U (U = 1.7 eV on Mn and 1 eV on Np)", "starting_structure": "a calculated one from the Alexandria database"}, "values": {"magnetic_order": "ferromagnetic", "kind_of_order_is_decided_in_this_method": true, "net_moment_μB_per_formula_unit": 6.0, "magnetisation_T": 0.57, "site_moments_μB": {"Mn": 3.92, "Np1": 1.22, "Np2": 1.25, "O2": -0.05, "O5": -0.04, "O3": -0.05, "O1": -0.03, "O4": -0.06}, "with_spin_orbit": {"sizes_of_spin_moments_μB": {"Mn": 3.92, "Np": 1.13}, "net_spin_moment_μB_per_formula_unit": 5.93}, "without_it_on_the_same_k_points": {"sizes_of_spin_moments_μB": {"Mn": 3.92, "Np": 1.23}, "net_spin_moment_μB_per_formula_unit": 6.0}}, "ground_state": {"method": "r²SCAN+U", "program": "dft", "energy_above_hull_meV_per_atom": 85}, "notes_on_the_results": {"notes": ["By their coarse meshes of k-points, the list's energies can be several meV off.", "The runs in the list of orders had another structure, spin state or filling of the orbitals than the ground state, so their energies don't measure the coupling of its spins.", "The crystal's relaxation began in space group C2/c with 16 atoms in the primitive cell, and didn't keep that symmetry.", "The pairs that O bridges at over 140° are Mn–O–Np at 3.79 Å (141°) and 3.81 Å (145°).", "This is the lowest state found from 34 collinear starts. The list's distances and energies, per Mn or Np atom, are from rougher runs with fewer k-points, on one structure from earlier in the search, far from the final one. With the two compared states relaxed and with the full k-points, the best other state lies 9.5 meV per Mn or Np atom higher. The gap depends on the magnetic order: on the k-points of the final runs in r²SCAN+U, an order with opposed spins at +9.5 meV per Mn or Np atom has a gap about 0.4 eV wider than the given order's. The list leaves out further states, from +32 up.", "Parallel spins gain 50 meV per Mn or Np atom by a distortion that changes the crystal's symmetry, to which an opposed order led, and the comparison allows for that. Much of that gain may come from another filling of the f orbitals, and not from the atoms' moves.", "The electrons with a U may settle in several states, and this is the lowest that a search found in this cell. The orbitals with a U have less symmetry than the starting structure, and the atoms were free to follow. An order of f orbitals can distort a crystal far more here than it really does."]}}